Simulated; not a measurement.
{"material": "amorphous DyInO₃ on Si", "family": "amorphous insulators on silicon, germanium and other cubic channels", "design": {"channel": "Si", "host": "In", "guest": "Dy", "share": 0.5, "nitrogen": 0}, "what": "one cell of amorphous DyInO₃", "formula": "Dy21In21O63", "method": "Quenched from the melt with the learned potential PET-MAD, which also gave the vibrations, and relaxed with its cell in r²SCAN (our DFT code). The gap with vibrations is from one snapshot, so its difference from the gap at rest is noisy. A gap is at Γ. It passes over one filled level for every 20 anions, and up to as many empty ones that are spread over fewer than ten atoms. The optical permittivity is from r²SCAN in VASP.", "check_against_measurements": {"summary": "This method failed its check, against internal photoemission from one group on 12 channels and photoemission from seven groups on silicon. Between channels, a change in the insulator's conduction edge over the channel's valence edge was 0.68 eV off (root mean square), where 0.5 was allowed and predicting no change gives 0.70. A change of insulator was 0.69 eV off for electrons, against 0.64, and 0.87 for holes, against 0.92. Without silica, both were about twice as far off as predicting no change. Against internal photoemission, the conduction edges of insulators other than silica lay 0.5 eV too low on silicon, on average, and 0.5 eV too high on germanium. Barriers for holes were 0.7 eV too high on average, and Al₂O₃'s and HfO₂'s on silicon 0.9 to 2.3 eV too high. Nine of the alloy channels weren't compared, SiGe among them. The channel's gap, which the barrier for electrons subtracts, is unchecked, as are the density, the permittivity and the bonds.", "properties": {}}, "known_limit": "Where our DFT code holds a lanthanide's 4f shell in the core, it uses pslibrary's PAW files with an added f projector. That projector was set by agreement with VASP, so a repeat in VASP isn't wholly independent.", "caveats": ["The learned potential treated Dy as Y. DFT has Dy with its 4f shell in the core, so the edges leave out any 4f levels.", "By our own rule, a cell is partly crystallised if its cations' strongest Bragg peak is over half a perfect crystal's. Glassy ones have 0.15 to 0.4 of it, and some lie between.", "The hybrid's gaps of these glasses can miss those of real films by about 2 eV either way. Silica's is 9.9 eV against a measured 8.9 (Afanas'ev and Stesmans, 2000)."], "quench_ps": 13.8, "partly_crystallised": false, "density_g_cm3": 7.648, "optical_permittivity_zz": 4.086, "gap_ev": {"r2scan": 2.425, "hse06": 3.402, "dielectric_dependent_pbe0": 4.086, "dielectric_dependent_pbe0_with_vibrations": 3.854}, "cations": {"Dy": {"anions_around": 6.667, "median_bond_angstrom": 2.303}, "In": {"anions_around": 5.381, "median_bond_angstrom": 2.157}}, "largest_force_left_ev_angstrom": 0.034, "structure_from_learned_potential": {"lattice_angstrom": [[11.428, 0.0, 0.0], [0.0, 11.428, 0.0], [0.0, 0.0, 11.428]], "sites_fractional": [["O", 0.8721, 0.6716, 0.0919], ["O", 0.7184, 0.1793, 0.936], ["O", 0.0958, 0.3317, 0.7003], ["O", 0.165, 0.9962, 0.3147], ["O", 0.7547, 0.907, 0.6785], ["O", 0.3096, 0.8954, 0.8026], ["In", 0.2684, 0.2995, 0.6828], ["In", 0.271, 0.5499, 0.874], ["In", 0.9971, 0.0633, 0.3194], ["O", 0.6663, 0.3886, 0.1628], ["Dy", 0.4741, 0.7765, 0.8142], ["O", 0.6562, 0.9698, 0.4414], ["O", 0.8463, 0.2082, 0.4514], ["In", 0.0019, 0.7754, 0.1859], ["In", 0.9889, 0.6074, 0.949], ["O", 0.3036, 0.4183, 0.5185], ["Dy", 0.034, 0.6641, 0.451], ["In", 0.7138, 0.3142, 0.5464], ["O", 0.7043, 0.1817, 0.6865], ["O", 0.674, 0.7182, 0.4231], ["Dy", 0.8489, 0.0741, 0.0598], ["Dy", 0.4782, 0.8328, 0.0927], ["Dy", 0.349, 0.3365, 0.1429], ["O", 0.1042, 0.2062, 0.4343], ["O", 0.3628, 0.5013, 0.0342], ["O", 0.3604, 0.1818, 0.5791], ["Dy", 0.5353, 0.3265, 0.7969], ["O", 0.3185, 0.2465, 0.3292], ["O", 0.7148, 0.1382, 0.1962], ["O", 0.2563, 0.9465, 0.5586], ["Dy", 0.7712, 0.8594, 0.3215], ["O", 0.9721, 0.1883, 0.9414], ["O", 0.8672, 0.3632, 0.6429], ["O", 0.9462, 0.123, 0.687], ["In", 0.2861, 0.0771, 0.2014], ["O", 0.9028, 0.9599, 0.427], ["Dy", 0.8034, 0.0476, 0.5615], ["O", 0.9575, 0.1882, 0.1974], ["O", 0.4637, 0.141, 0.1506], ["Dy", 0.3813, 0.1057, 0.9535], ["O", 0.0693, 0.9054, 0.8304], ["O", 0.7867, 0.9457, 0.9359], ["O", 0.8973, 0.4659, 0.8557], ["In", 0.1726, 0.3803, 0.39], ["Dy", 0.9975, 0.5022, 0.6878], ["Dy", 0.1877, 0.7939, 0.6805], ["Dy", 0.6488, 0.0245, 0.8152], ["O", 0.3435, 0.7222, 0.975], ["O", 0.4835, 0.1393, 0.7983], ["O", 0.9141, 0.4219, 0.1846], ["In", 0.6147, 0.2389, 0.0728], ["O", 0.3406, 0.6606, 0.7326], ["Dy", 0.5626, 0.0857, 0.3172], ["In", 0.2607, 0.1004, 0.4508], ["O", 0.1082, 0.7307, 0.046], ["O", 0.5168, 0.5244, 0.4794], ["O", 0.1278, 0.4915, 0.9948], ["O", 0.0168, 0.7872, 0.5968], ["O", 0.5189, 0.9247, 0.6868], ["O", 0.2175, 0.6879, 0.5167], ["O", 0.5914, 0.2485, 0.4169], ["O", 0.2233, 0.2032, 0.08], ["In", 0.5936, 0.8283, 0.5547], ["Dy", 0.5552, 0.5166, 0.0568], ["O", 0.8455, 0.6182, 0.6388], ["O", 0.6441, 0.4362, 0.9072], ["O", 0.4409, 0.7509, 0.4745], ["O", 0.2432, 0.1399, 0.8018], ["In", 0.451, 0.3637, 0.4104], ["O", 0.5165, 0.9401, 0.9369], ["Dy", 0.0529, 0.3304, 0.0893], ["In", 0.5117, 0.6405, 0.331], ["O", 0.8504, 0.7105, 0.8691], ["In", 0.3698, 0.0314, 0.6884], ["O", 0.3915, 0.9984, 0.342], ["O", 0.6405, 0.4352, 0.6656], ["O", 0.6242, 0.637, 0.1876], ["In", 0.6931, 0.5738, 0.5394], ["In", 0.9912, 0.2592, 0.5642], ["O", 0.7563, 0.4522, 0.4081], ["O", 0.3644, 0.4177, 0.7765], ["Dy", 0.72, 0.5747, 0.8032], ["O", 0.1095, 0.6297, 0.7943], ["In", 0.2073, 0.8509, 0.9504], ["O", 0.6026, 0.6904, 0.9488], ["O", 0.047, 0.4743, 0.4872], ["O", 0.3067, 0.953, 0.0683], ["O", 0.4645, 0.2915, 0.9829], ["O", 0.4319, 0.4735, 0.2589], ["Dy", 0.2448, 0.6118, 0.1451], ["Dy", 0.2852, 0.8276, 0.3856], ["In", 0.0694, 0.0888, 0.8163], ["Dy", 0.8429, 0.2766, 0.8161], ["O", 0.3797, 0.7334, 0.2333], ["Dy", 0.8043, 0.2938, 0.2792], ["In", 0.8922, 0.8004, 0.7213], ["O", 0.8938, 0.7053, 0.3247], ["O", 0.6033, 0.6854, 0.6819], ["O", 0.1396, 0.7176, 0.2925], ["In", 0.7481, 0.7898, 0.0163], ["Dy", 0.7934, 0.5595, 0.2403], ["O", 0.181, 0.4281, 0.2166], ["In", 0.3704, 0.5922, 0.5696], ["O", 0.6543, 0.878, 0.1651], ["O", 0.919, 0.935, 0.1835]]}, "structure_after_r2scan": {"lattice_angstrom": [[11.504, -0.24, -0.054], [-0.24, 11.201, -0.237], [-0.054, -0.237, 11.522]], "sites_fractional": [["O", 0.87, 0.6711, 0.0938], ["O", 0.7254, 0.1819, 0.9383], ["O", 0.1005, 0.3597, 0.6998], ["O", 0.1594, 0.9893, 0.3085], ["O", 0.761, 0.9069, 0.6846], ["O", 0.3053, 0.9034, 0.8057], ["In", 0.2646, 0.306, 0.6772], ["In", 0.2677, 0.5486, 0.8743], ["In", 0.9973, 0.0658, 0.3281], ["O", 0.6798, 0.398, 0.1559], ["Dy", 0.4676, 0.7778, 0.8143], ["O", 0.6619, 0.9715, 0.4498], ["O", 0.8511, 0.2061, 0.4512], ["In", 0.0015, 0.7854, 0.1948], ["In", 0.9861, 0.6076, 0.955], ["O", 0.3079, 0.4166, 0.5151], ["Dy", 0.0377, 0.6453, 0.4379], ["In", 0.7138, 0.3061, 0.549], ["O", 0.7093, 0.1772, 0.6893], ["O", 0.6753, 0.7157, 0.4269], ["Dy", 0.8507, 0.0808, 0.0624], ["Dy", 0.4765, 0.8334, 0.0921], ["Dy", 0.3518, 0.3346, 0.1399], ["O", 0.1091, 0.1989, 0.4449], ["O", 0.3612, 0.5004, 0.0387], ["O", 0.3649, 0.1866, 0.5808], ["Dy", 0.5296, 0.3273, 0.796], ["O", 0.3142, 0.2439, 0.3256], ["O", 0.7188, 0.1447, 0.191], ["O", 0.2561, 0.9435, 0.5549], ["Dy", 0.7659, 0.856, 0.3253], ["O", 0.975, 0.1919, 0.9444], ["O", 0.8653, 0.3684, 0.6446], ["O", 0.9529, 0.1363, 0.6897], ["In", 0.2826, 0.0724, 0.198], ["O", 0.9076, 0.954, 0.4327], ["Dy", 0.8104, 0.0475, 0.5671], ["O", 0.9648, 0.1895, 0.2063], ["O", 0.4627, 0.1394, 0.1474], ["Dy", 0.3807, 0.0972, 0.9529], ["O", 0.0606, 0.906, 0.8149], ["O", 0.7739, 0.9436, 0.9469], ["O", 0.8955, 0.4722, 0.8521], ["In", 0.1788, 0.3721, 0.3863], ["Dy", 0.9895, 0.5241, 0.6898], ["Dy", 0.1905, 0.7899, 0.6719], ["Dy", 0.6493, 0.0253, 0.8189], ["O", 0.3337, 0.7166, 0.9651], ["O", 0.4869, 0.1357, 0.8024], ["O", 0.9237, 0.4253, 0.1905], ["In", 0.617, 0.239, 0.0734], ["O", 0.3311, 0.6624, 0.7232], ["Dy", 0.568, 0.0671, 0.3064], ["In", 0.2648, 0.0976, 0.4488], ["O", 0.101, 0.7404, 0.0514], ["O", 0.5165, 0.5262, 0.4735], ["O", 0.1238, 0.493, 0.999], ["O", 0.017, 0.7363, 0.6077], ["O", 0.5153, 0.9237, 0.6891], ["O", 0.2191, 0.6837, 0.5053], ["O", 0.5947, 0.2426, 0.4142], ["O", 0.2215, 0.1946, 0.0763], ["In", 0.5957, 0.829, 0.5584], ["Dy", 0.5547, 0.5154, 0.0573], ["O", 0.8269, 0.6179, 0.6475], ["O", 0.6418, 0.442, 0.9051], ["O", 0.4431, 0.7534, 0.467], ["O", 0.2444, 0.1485, 0.7953], ["In", 0.4577, 0.3563, 0.4076], ["O", 0.5141, 0.9431, 0.9398], ["Dy", 0.0578, 0.329, 0.094], ["In", 0.5157, 0.6414, 0.3249], ["O", 0.8525, 0.7124, 0.8703], ["In", 0.3707, 0.0344, 0.6859], ["O", 0.3876, 0.9994, 0.3387], ["O", 0.6317, 0.4297, 0.6607], ["O", 0.6333, 0.6531, 0.184], ["In", 0.6887, 0.5693, 0.536], ["In", 0.9947, 0.2758, 0.5631], ["O", 0.762, 0.4531, 0.4066], ["O", 0.3662, 0.4201, 0.7829], ["Dy", 0.7103, 0.5806, 0.7982], ["O", 0.1138, 0.6425, 0.8107], ["In", 0.1987, 0.8412, 0.9399], ["O", 0.5936, 0.6966, 0.9518], ["O", 0.0438, 0.4564, 0.4785], ["O", 0.3044, 0.9439, 0.065], ["O", 0.4698, 0.2946, 0.9861], ["O", 0.4577, 0.4608, 0.2537], ["Dy", 0.2352, 0.6122, 0.1375], ["Dy", 0.2878, 0.8225, 0.3791], ["In", 0.0726, 0.0954, 0.8164], ["Dy", 0.848, 0.2785, 0.8156], ["O", 0.3805, 0.725, 0.2282], ["Dy", 0.8123, 0.2965, 0.2853], ["In", 0.8995, 0.8057, 0.7267], ["O", 0.8965, 0.7066, 0.3267], ["O", 0.59, 0.6851, 0.6833], ["O", 0.1391, 0.7132, 0.2872], ["In", 0.7532, 0.7816, 0.015], ["Dy", 0.7918, 0.5563, 0.2358], ["O", 0.1901, 0.4291, 0.218], ["In", 0.3749, 0.5968, 0.5625], ["O", 0.6209, 0.9038, 0.2036], ["O", 0.9025, 0.9338, 0.1846]]}, "run_times": ["r²SCAN and HSE06 on the channel's crystal in our DFT code (8 atoms): 26 s on 16 vCPUs (Intel Xeon).", "melt, quench and vibrations of the glass with PET-MAD, 6 runs (105 atoms): 1,313 to 1,738 s each on 4 vCPUs (AMD EPYC, Intel Xeon).", "r²SCAN relaxation of the glass in our DFT code, 6 runs (105 atoms): 130 to 475 s each on 16 vCPUs (AMD EPYC, Intel Xeon).", "levels of the glass in our DFT code, once with HSE06 and twice with dielectric-dependent PBE0, 6 runs (105 atoms): 298 to 578 s each on 16 vCPUs (AMD EPYC, Intel Xeon).", "melt and quench of the insulator on the channel with PET-MAD, 10 runs (219 atoms): 497 to 1,605 s each on 16 vCPUs (AMD EPYC, Intel Xeon).", "r²SCAN relaxation of the stack in our DFT code, 10 runs (219 atoms): 129 to 416 s each on 16 vCPUs (AMD EPYC, Intel Xeon)."]}